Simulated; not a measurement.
{"formula": "TiNbF6", "space_group": "I4/mmm", "property": "electronic permittivity and Born charges", "method": {"name": "HSE06 perturbation theory, with the ions held, on the structure from r²SCAN+U (U = 1.4 eV on Ti), in its magnetic order", "program": "dft", "known_error": "In our tests of HSE06 on 15 magnetic insulators, beside four in which it gave no value or didn't finish, the electronic permittivity was typically 6% from the measured one, and no crystal's mean error was much over 10%, except in two compounds of Eu, whose values were 20 and 51% too high, but no tested crystal had a moment on a 4d or 5d metal."}, "notes": ["The indices and the reflectance, at normal incidence, hold well below the gap and above the vibrations, and the polarisability is by Clausius and Mossotti's relation. A single permittivity is a mean over directions, and the single index and the reflectance follow from the mean electronic permittivity. The principal indices are listed lowest first, and the birefringence is their spread.", "Tensors have x along a and y in the plane of a and b, and a Born tensor is that of the atom at its site's listed position, with a row for each direction of the field. An element's sites are numbered in the structure's order.", "The structure's stability wasn't tested in HSE06.", "The remaining notes are on the crystal's structure and ground state.", "r²SCAN+U can choose the wrong magnetic order, or give one to a crystal that really has none.", "With a U, an order of the d orbitals can distort a crystal far more than it really does."], "caution": "Some of these results are doubtful; see the notes after them.", "values": {"electronic_permittivity": 2.82, "refractive_index": 1.68, "principal_refractive_indices": [1.637, 1.637, 1.762], "birefringence": 0.124, "reflectance_below_the_gap": 0.064, "electronic_polarisability_Å3_per_formula_unit": 12.0, "electronic_permittivity_tensor": [[2.68, 0, 0], [0, 2.68, 0], [0, 0, 3.1]], "born_charges_e": [{"site": "Ti", "mean": 4.2, "tensor": [[3.87, 0, 0], [0, 3.87, 0], [0, 0, 4.86]]}, {"site": "Nb", "mean": 3.41, "tensor": [[3.79, 0, 0], [0, 3.79, 0], [0, 0, 2.66]]}, {"site": "F1", "mean": -1.29, "tensor": [[-0.56, 0, 0], [0, -0.56, 0], [0, 0, -2.74]]}, {"site": "F2", "mean": -1.26, "tensor": [[-1.63, -1.06, 0], [-1.06, -1.63, 0], [0, 0, -0.51]]}]}, "structure": {"cell": {"a": 5.728, "c": 8.09}, "sites": [["Ti", "2a", 0, 0, 0], ["Nb", "2b", 0, 0, 0.5], ["F", "4e", 0, 0, 0.2381], ["F", "8h", 0.2489, 0.2489, 0]], "relaxed_in": "r²SCAN+U (U = 1.4 eV on Ti)", "starting_structure": "a calculated one from the Open Quantum Materials Database"}, "ground_state": {"method": "r²SCAN+U", "program": "dft", "energy_above_hull_meV_per_atom": 70, "magnetic_order": "ferromagnetic"}, "notes_on_the_results": {"notes": ["Where the gap without exact exchange is narrow or closed, as it is here, HSE06's electronic permittivity can be far off.", "The remaining notes are on the crystal's structure and ground state.", "The crystal's structure is within 0.1 Å of space group Fm-3m.", "The crystal's relaxation began in space group Fm-3m with 8 atoms in the primitive cell, and didn't keep that symmetry.", "The crystal has moments on Nb, which has no U, and in our tests on such compounds the gap in r²SCAN+U was typically a third of HSE06's."]}, "run_times": {"this_property": ["HSE06 single point (8 atoms, 75 k-points, spin-polarised): 50 s on 16 vCPUs (Intel Xeon).", "HSE06 DFPT permittivity and Born charges with their ground state (8 atoms, 75 k-points, further k-points of its own for the field's response, spin-polarised): 2.7 min on 32 vCPUs (Intel Xeon).", "Together these used 1.7 vCPU-hours."]}}